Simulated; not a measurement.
{"series": "Ti(CH3CH(CH3)O)4* → Ti(CH3CH(CH3)O)3(CH3C(CH3)O)* + H* on Al₃Ti(110)", "what_changes": "the layer that covers the face", "about": "These values are gathered from the members' own records, and the series may have further members that aren't given here. A pair of members is compared in the methods that have both. The methods disagree on it if two put it in opposite orders, each by more than any stated margin, and it's otherwise too close to tell if one is within that margin. Signs are counted likewise. A percentage is null where the mean size is within the margin. Agreement between methods doesn't show that they're right.", "quantities": [{"quantity": "the top above the free molecule, in eV", "methods_and_checks": ["Plane-wave PAW DFT. rev-vdW-DF2 made the structures and vibrations, from starts that learned potentials proposed, and r²SCAN+rVV10, optB88-vdW and RPBE are single points on those structures. optB88-vdW is close kin to rev-vdW-DF2, so their agreement shows little. RPBE has no dispersion, so it binds large fragments too weakly, to the slab and to each other. A star marks what is adsorbed. Energies are electronic, with no zero-point energy unless they say so. PET-MAD ran with D3 dispersion. A covered cell keeps its whole layer, and no barrier to getting through that is counted. Against 15 barriers of small molecules on Ru, Rh, Ir and NiAl, derived from measurements (three are those of functionals that match molecular beams, one of them RPBE), the mean absolute error was 0.41 eV (46% of the mean size) in rev-vdW-DF2, 0.50 (55%) in r²SCAN+rVV10, 0.35 (39%) in optB88-vdW and 0.16 (18%) in RPBE. On average rev-vdW-DF2 put the 7 from the gas 0.56 eV (77%) too low, the 5 splittings on the surface 0.29 eV (31%) too low and the 3 recombinations 0.28 eV (22%) too high. In rev-vdW-DF2, 29 differences between them of over 0.2 eV (0.87 on average) were 58% off, and 86% had the right sign. So rev-vdW-DF2 missed our pass mark (0.2 eV and 25%, with differences under 50% off and 85% right in sign). RPBE met it. Trends between faces are barely tested. No measured case had a halogen, a precursor or a large ligand, or was on Mo or a silicide. That check is of clean faces. Among spectators only two values were checked, water's binding among O on Ru and CO's barrier to burning among O on Rh (with 0.44 of a layer, against the measured 0.5), and the mean absolute error was 0.18 eV (20% of the mean size) in rev-vdW-DF2, 0.33 (37%) in r²SCAN+rVV10, 0.18 (21%) in optB88-vdW and 0.27 (30%) in RPBE. These are too few for a pass."], "members": [{"member": "none", "rev-vdW-DF2": -1.52, "r²SCAN+rVV10": -1.71, "optB88-vdW": -1.73, "RPBE": 1.47}, {"member": "CH3*, 11 in the cell, or 5.9 a nm²", "note": "Its own record lists doubts.", "rev-vdW-DF2": 0.88, "r²SCAN+rVV10": 0.51, "optB88-vdW": 0.78, "RPBE": 6.35}], "agreement": {"margin": 0.05, "all methods but RPBE": {"on_each_member's_sign": {"agree": 2, "disagree": 0}, "on_each_pair's_order": {"agree": 1, "disagree": 0}}, "all methods": {"on_each_member's_sign": {"agree": 1, "disagree": 1}, "on_each_pair's_order": {"agree": 1, "disagree": 0}}, "r²SCAN+rVV10 against rev-vdW-DF2": {"on_each_member's_sign": {"agree": 2, "disagree": 0}, "on_each_pair's_order": {"agree": 1, "disagree": 0}, "mean_difference": -0.28, "mean_absolute_difference_as_percent_of_the_mean_size": 23.3, "mean_absolute_difference_in_changes_between_members_as_percent_of_their_mean_size": 7.5}, "optB88-vdW against rev-vdW-DF2": {"on_each_member's_sign": {"agree": 2, "disagree": 0}, "on_each_pair's_order": {"agree": 1, "disagree": 0}, "mean_difference": -0.155, "mean_absolute_difference_as_percent_of_the_mean_size": 12.9, "mean_absolute_difference_in_changes_between_members_as_percent_of_their_mean_size": 4.6}, "RPBE against rev-vdW-DF2": {"on_each_member's_sign": {"agree": 1, "disagree": 1}, "on_each_pair's_order": {"agree": 1, "disagree": 0}, "mean_difference": 4.23, "mean_absolute_difference_as_percent_of_the_mean_size": 352.5, "mean_absolute_difference_in_changes_between_members_as_percent_of_their_mean_size": 103.3}}}]}